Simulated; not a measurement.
{"material": "amorphous SiO₂/largely crystalline HfO₂ with an oxide layer of 75% Ce and 25% Al", "family": "dipole layers between amorphous silica and largely crystalline hafnia", "design": {"dopant": "Al", "codopant": "Ce", "share": 75}, "added_cations_1e14_per_cm2": {"Al": 1.81, "Ce": 5.44}, "method": "Learned potentials made this structure. NEP89 quenched the two films, and PET-MAD relaxed them, and then, with every mass set to 25 u, melted the middle of the stack at 5000 K, held it at 3200 K for 4.5 ps, cooled it to 1400 K in 9 ps and then to 100 K, and relaxed it. r²SCAN at 500 eV (PAW, Γ point, dipole correction) then relaxed it for up to 12 steps, towards 0.12 eV/Å. Atoms tagged 0 stayed where the potentials put them, and those tagged 2 moved as one body. The undoped stacks' and crystalline oxides' values were calculated beforehand in the DFT code, with the same PAW files. A threshold shift is the vacuum step of a blank, which is the same stack with a layer of HfO₂, less this stack's.", "check_against_measurements": "This method missed its check: for six elements, differences between mean shifts were 0.32 V off, where 0.25 was allowed and predicting no change gives 0.44. That supports a large change's direction, and not its size. The other quantities are unchecked. Measured with Al alone, in other stacks: +40 mV for each 10¹⁴/cm² (Suarez-Segovia et al., IEEE Electron Device Letters), and +0.12 V for 0.56 nm of its oxide (Zheng et al., IEEE Transactions on Electron Devices, 2022). No measured shift was compared for Ce.", "limits": "There is no silicon channel, gate metal or fixed charge, and the layer was put at the interface by hand. The potentials have no explicit long-range electrostatics. PET-MAD's energies favour large dipoles more than r²SCAN's do, so it probably exaggerates differences between layers. The slab's free faces can set its gap. The melt's height is fixed by an assumed volume for each oxide, which the added thickness mostly repeats.", "note": "This is one small glass. Its step scatters from glass to glass by 0.6 to 1.2 V, depending on the layer, so only the mean of many is a prediction. A state's shares are as the DFT code divides it among the atoms, and another division would give other shares.", "zero_of_the_shifts": "The blank only adds HfO₂ to HfO₂, which should shift nothing, yet its vacuum step lies 0.26 ± 0.05 V from that of the stack with no layer, for an unknown cause. So the zero of these shifts is unsure by about that much, and those from the blank were mostly more negative than the measured ones.", "threshold_shift_of_all_cells_V": {"mean": -0.369, "standard_error": 0.062, "cells": 121, "mean_from_the_stack_with_no_layer": -0.102}, "r2SCAN": {"vacuum_step_hafnia_less_silica_eV": -1.474, "slab_gap_eV": 1.247, "highest_filled_state_shares": {"O": 0.89, "Si": 0.0, "Hf": 0.03, "Al": 0.0, "Ce": 0.08}, "lowest_empty_state_shares": {"O": 0.04, "Si": 0.0, "Hf": 0.0, "Al": 0.0, "Ce": 0.96}, "threshold_shift_V": -0.027, "largest_force_left_eV_per_angstrom": 0.056, "dopants": {"Al": {"effective_coordination_number": 3.95, "oxygen_bond_angstrom": 1.763, "share_of_its_oxygens_on_Si": 0.62, "share_of_its_oxygens_on_Hf": 0.25}, "Ce": {"effective_coordination_number": 4.96, "oxygen_bond_angstrom": 2.226, "share_of_its_oxygens_on_Si": 0.44, "share_of_its_oxygens_on_Hf": 0.48}}, "Si_O_Si_bridges": 40, "oxygens_on_one_Si": 17, "O_O_bonds": 0}, "structure_from_the_learned_potentials": {"cell_angstrom": [10.5, 10.5, 29.0], "elements": "O Si O O O O Si O O O Si O O O Si O O Si O Si O Si O O O Si O Si Si O Si Si O O O O Si O O O O O Si O O O O O Si Si Si Si O O O O O O O O Si O O Si Si Si O O Si O Si O O Hf O Hf Hf Hf Hf O Hf O Hf Hf O O Hf O Hf O Hf O Hf O O Hf O O O Hf O Hf O O O O O O O O O O Hf O O O O O O O O O O O Hf Hf Hf O Hf O O Hf O O O O Hf O Hf O Hf O O O O Al O O Ce O O O O Ce O Ce Al O Ce O O O O Ce O O Ce", "tags": "01010000100110100100010101110100001000111101111011010101101111101001001111221122122112121211222211111221222112212122211112221221111212111222212111111111111111111111111", "positions_angstrom": [[2.121, 7.28, 5.085], [6.171, 8.961, 9.758], [10.264, 1.556, 7.82], [0.861, 3.287, 12.459], [2.691, 8.242, 7.574], [8.355, 8.876, 6.639], [4.831, 10.38, 5.969], [0.05, 10.174, 5.859], [4.027, 5.309, 16.303], [6.27, 8.581, 8.207], [0.687, 0.964, 6.596], [0.995, 0.602, 12.013], [1.206, 2.499, 9.935], [10.127, 7.461, 5.456], [10.019, 0.823, 15.524], [0.096, 8.623, 7.872], [5.405, 4.219, 6.235], [5.712, 6.17, 9.901], [1.073, 3.748, 7.425], [0.381, 2.865, 8.579], [3.674, 9.359, 5.39], [8.614, 3.021, 10.293], [3.021, 3.514, 5.562], [7.556, 8.992, 10.613], [0.8, 4.905, 5.101], [6.235, 8.361, 16.759], [7.822, 6.418, 12.589], [4.857, 3.95, 12.049], [0.868, 6.426, 5.669], [5.257, 5.152, 11.037], [1.425, 3.586, 5.849], [3.498, 0.993, 8.191], [4.831, 1.484, 5.494], [4.603, 10.494, 7.561], [5.611, 10.484, 10.184], [6.742, 6.724, 6.478], [9.913, 8.779, 6.41], [4.023, 2.496, 7.793], [3.173, 0.632, 9.715], [9.489, 1.966, 11.154], [7.138, 0.712, 12.1], [8.254, 4.285, 11.221], [6.857, 8.356, 6.721], [5.407, 4.274, 13.535], [0.869, 8.45, 12.051], [9.503, 3.608, 9.073], [7.327, 6.311, 9.928], [1.055, 6.288, 7.287], [0.754, 7.07, 11.196], [8.323, 5.911, 11.156], [1.317, 7.613, 8.177], [7.519, 9.586, 12.132], [0.813, 2.128, 5.446], [8.923, 9.479, 12.883], [2.126, 0.716, 7.339], [8.616, 0.36, 16.332], [1.5, 5.822, 11.866], [6.137, 9.443, 5.725], [7.301, 2.148, 9.838], [1.512, 7.416, 9.767], [0.586, 2.078, 11.426], [6.45, 8.951, 13.138], [5.343, 2.484, 11.481], [5.452, 5.758, 6.848], [6.3, 1.369, 10.849], [3.242, 7.932, 6.057], [4.287, 6.706, 6.241], [5.174, 7.731, 10.232], [4.372, 2.923, 6.25], [5.309, 5.519, 8.455], [1.951, 4.485, 12.667], [9.756, 6.582, 10.827], [4.068, 10.226, 16.558], [9.643, 8.283, 19.799], [2.583, 3.343, 21.894], [4.334, 4.757, 22.38], [6.05, 8.21, 19.824], [9.702, 3.248, 19.82], [4.333, 10.005, 22.393], [6.088, 5.869, 22.1], [6.002, 3.199, 19.696], [9.582, 3.34, 21.898], [0.833, 4.755, 22.38], [2.51, 8.332, 19.742], [1.905, 9.357, 18.075], [2.583, 0.617, 22.097], [0.798, 0.533, 18.555], [4.332, 8.631, 23.865], [4.463, 0.48, 18.386], [7.83, 3.382, 23.853], [5.662, 4.408, 15.506], [6.099, 2.492, 15.624], [9.584, 2.089, 23.482], [2.583, 8.591, 21.91], [4.33, 3.385, 23.851], [0.834, 10.003, 22.393], [7.812, 7.88, 16.733], [0.854, 7.151, 20.089], [2.678, 1.416, 18.38], [0.938, 5.662, 18.548], [4.42, 4.501, 20.199], [7.835, 4.755, 22.383], [0.833, 6.189, 23.911], [0.81, 9.732, 20.317], [4.334, 0.946, 23.91], [6.081, 3.345, 21.896], [6.081, 8.593, 21.91], [6.15, 9.432, 18.116], [9.137, 1.572, 18.942], [0.834, 0.945, 23.912], [0.836, 3.384, 23.85], [7.362, 5.38, 15.748], [2.584, 7.336, 23.489], [4.346, 7.151, 20.039], [7.839, 6.189, 23.913], [9.583, 0.612, 22.102], [6.086, 0.618, 22.099], [6.435, 9.764, 15.679], [9.738, 4.428, 18.207], [2.611, 6.918, 18.253], [9.725, 9.572, 18.247], [9.585, 5.867, 22.095], [9.582, 8.589, 21.908], [4.334, 6.19, 23.909], [4.232, 5.697, 18.462], [7.832, 10.003, 22.395], [6.084, 2.093, 23.48], [7.814, 4.135, 20.158], [2.65, 2.956, 19.801], [0.489, 1.286, 16.699], [4.421, 1.971, 20.012], [2.584, 2.094, 23.479], [6.336, 1.512, 18.49], [2.582, 5.87, 22.095], [3.885, 0.273, 13.133], [0.867, 1.997, 20.0], [7.942, 0.183, 18.279], [7.834, 0.944, 23.915], [9.585, 7.336, 23.489], [0.834, 8.631, 23.865], [6.085, 7.338, 23.491], [7.813, 7.148, 19.774], [7.829, 8.629, 23.867], [5.779, 7.098, 17.943], [0.331, 10.104, 14.714], [2.522, 5.877, 15.511], [0.843, 4.486, 20.29], [9.221, 1.69, 14.406], [4.157, 9.218, 14.639], [5.919, 4.386, 18.017], [9.795, 7.482, 14.838], [5.51, 7.572, 15.479], [2.593, 4.344, 18.377], [7.146, 1.013, 14.671], [3.265, 3.853, 11.975], [7.954, 5.817, 17.888], [0.133, 9.795, 12.947], [2.261, 4.845, 14.172], [7.781, 7.416, 14.431], [2.492, 7.676, 15.272], [7.809, 9.721, 20.175], [3.58, 8.313, 12.688], [1.052, 5.906, 16.49], [0.646, 8.127, 16.33], [9.876, 7.015, 18.11], [4.289, 9.71, 20.008], [3.141, 9.801, 11.454]]}, "structure_after_r2SCAN": {"cell_angstrom": [10.5, 10.5, 29.0], "elements": "O Si O O O O Si O O O Si O O O Si O O Si O Si O Si O O O Si O Si Si O Si Si O O O O Si O O O O O Si O O O O O Si Si Si Si O O O O O O O O Si O O Si Si Si O O Si O Si O O Hf O Hf Hf Hf Hf O Hf O Hf Hf O O Hf O Hf O Hf O Hf O O Hf O O O Hf O Hf O O O O O O O O O O Hf O O O O O O O O O O O Hf Hf Hf O Hf O O Hf O O O O Hf O Hf O Hf O O O O Al O O Ce O O O O Ce O Ce Al O Ce O O O O Ce O O Ce", "tags": "01010000100110100100010101110100001000111101111011010101101111101001001111221122122112121211222211111221222112212122211112221221111212111222212111111111111111111111111", "positions_angstrom": [[2.121, 7.28, 5.085], [6.224, 8.896, 9.762], [10.264, 1.556, 7.82], [0.914, 3.201, 12.426], [2.691, 8.242, 7.574], [8.355, 8.876, 6.639], [4.831, 10.38, 5.969], [0.05, 10.174, 5.859], [4.183, 5.037, 16.208], [6.27, 8.581, 8.207], [0.687, 0.964, 6.596], [1.036, 0.525, 11.942], [1.224, 2.472, 9.909], [10.127, 7.461, 5.456], [10.247, 0.61, 15.458], [0.096, 8.623, 7.872], [5.405, 4.219, 6.235], [5.773, 6.114, 9.889], [1.073, 3.748, 7.425], [0.381, 2.865, 8.579], [3.674, 9.359, 5.39], [8.633, 2.957, 10.281], [3.021, 3.514, 5.562], [7.628, 8.918, 10.592], [0.8, 4.905, 5.101], [6.375, 8.064, 16.704], [7.831, 6.406, 12.465], [4.895, 3.853, 11.969], [0.868, 6.426, 5.669], [5.365, 5.078, 11.025], [1.425, 3.586, 5.849], [3.498, 0.993, 8.191], [4.831, 1.484, 5.494], [4.603, 10.494, 7.561], [5.654, 10.404, 10.178], [6.742, 6.724, 6.478], [9.913, 8.779, 6.41], [4.023, 2.496, 7.793], [3.224, 0.652, 9.72], [9.522, 1.905, 11.129], [7.202, 0.637, 12.056], [8.257, 4.204, 11.227], [6.857, 8.356, 6.721], [5.441, 4.121, 13.468], [0.859, 8.347, 12.005], [9.508, 3.599, 9.081], [7.391, 6.225, 9.833], [1.055, 6.288, 7.287], [0.793, 6.975, 11.155], [8.366, 5.824, 11.074], [1.317, 7.613, 8.177], [7.584, 9.514, 12.102], [0.813, 2.128, 5.446], [8.977, 9.461, 12.887], [2.126, 0.716, 7.339], [8.868, 0.031, 16.208], [1.546, 5.738, 11.824], [6.137, 9.443, 5.725], [7.341, 2.068, 9.805], [1.546, 7.371, 9.747], [0.621, 2.009, 11.384], [6.528, 8.907, 13.137], [5.371, 2.384, 11.43], [5.452, 5.758, 6.848], [6.342, 1.286, 10.815], [3.242, 7.932, 6.057], [4.287, 6.706, 6.241], [5.257, 7.664, 10.259], [4.372, 2.923, 6.25], [5.309, 5.519, 8.455], [2.024, 4.384, 12.575], [9.813, 6.455, 10.754], [4.244, 9.942, 16.498], [9.805, 7.897, 19.679], [2.766, 2.916, 21.772], [4.516, 4.33, 22.258], [6.212, 7.808, 19.73], [9.867, 2.86, 19.693], [4.516, 9.577, 22.271], [6.27, 5.442, 21.978], [6.192, 2.837, 19.563], [9.765, 2.912, 21.776], [1.016, 4.328, 22.258], [2.678, 7.944, 19.632], [2.055, 8.97, 17.958], [2.766, 0.19, 21.975], [0.962, 0.173, 18.479], [4.515, 8.203, 23.743], [4.659, 0.125, 18.338], [8.012, 2.955, 23.731], [5.807, 4.154, 15.405], [6.262, 2.242, 15.491], [9.767, 1.661, 23.36], [2.765, 8.164, 21.788], [4.512, 2.958, 23.729], [1.017, 9.576, 22.271], [7.966, 7.612, 16.711], [1.02, 6.757, 19.963], [2.845, 1.014, 18.331], [1.105, 5.286, 18.411], [4.6, 4.109, 20.074], [8.018, 4.328, 22.261], [1.016, 5.762, 23.789], [0.986, 9.331, 20.198], [4.516, 0.519, 23.788], [6.263, 2.918, 21.774], [6.264, 8.165, 21.788], [6.269, 9.085, 18.077], [9.3, 1.17, 18.824], [1.017, 0.518, 23.79], [1.019, 2.956, 23.729], [7.497, 5.15, 15.61], [2.766, 6.909, 23.367], [4.523, 6.748, 19.948], [8.022, 5.762, 23.792], [9.766, 0.185, 21.98], [6.268, 0.19, 21.978], [6.647, 9.523, 15.707], [9.892, 4.061, 18.085], [2.788, 6.538, 18.158], [9.914, 9.199, 18.123], [9.767, 5.44, 21.974], [9.764, 8.161, 21.787], [4.516, 5.763, 23.787], [4.398, 5.329, 18.358], [8.015, 9.575, 22.273], [6.266, 1.666, 23.359], [7.994, 3.744, 20.042], [2.816, 2.582, 19.682], [0.694, 1.035, 16.66], [4.614, 1.607, 19.89], [2.767, 1.666, 23.357], [6.545, 1.154, 18.373], [2.765, 5.442, 21.973], [3.98, 0.145, 13.114], [1.028, 1.618, 19.912], [8.119, -0.219, 18.128], [8.016, 0.517, 23.793], [9.768, 6.908, 23.367], [1.016, 8.203, 23.743], [6.268, 6.911, 23.369], [7.976, 6.744, 19.646], [8.011, 8.202, 23.745], [5.928, 6.754, 17.829], [0.538, 9.913, 14.616], [2.693, 5.652, 15.434], [1.02, 4.089, 20.154], [9.434, 1.525, 14.393], [4.295, 9.01, 14.543], [6.108, 4.049, 17.881], [9.91, 7.31, 14.731], [5.678, 7.339, 15.386], [2.768, 3.964, 18.246], [7.368, 0.748, 14.622], [3.31, 3.784, 11.806], [8.133, 5.474, 17.75], [0.204, 9.711, 12.875], [2.416, 4.682, 14.068], [7.887, 7.248, 14.371], [2.655, 7.443, 15.244], [8.011, 9.314, 20.038], [3.587, 8.216, 12.621], [1.207, 5.616, 16.376], [0.779, 7.857, 16.246], [10.036, 6.652, 17.998], [4.45, 9.318, 19.938], [3.198, 9.768, 11.424]]}, "run_times": ["melt and quench of 2 cells with the learned potential PET-MAD, 64 runs (167 atoms): 2,063 to 5,557 s each on 4 vCPUs (AMD EPYC, Intel Xeon).", "r²SCAN relaxation, 128 runs (167 atoms): 404 to 10,695 s each on 16 vCPUs (AMD EPYC, Intel Xeon).", "HSE06 single point, 3 runs (167 atoms): 471 to 1,102 s each on 16 vCPUs (AMD EPYC, Intel Xeon)."]}